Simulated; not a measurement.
{"formula": "Dy2OS2", "space_group": "P2_1/c", "property": "point defect", "of": {"defect": "F on O's site"}, "method": {"name": "r²SCAN supercell at one k-point, searched from several starting structures in PBEsol, corrected for its size, and set against HSE06's band edges", "program": "VASP 6.6.1, with our DFT code for the band edges and the permittivity, and pydefect 0.10.1 for the correction"}, "notes": ["Charges from +1 to −1 were calculated, in a supercell of 60 atoms whose images lie 9.7 Å apart. There, at one mean-value k-point, away from Γ, VASP relaxed ten defect structures with PBEsol, and then, with r²SCAN, the best at each charge that the defect held. A relaxation stops, often at its first step in the second functional, once it is predicted to gain under 4 meV more in the first or 8 meV in the second, and that gain is counted. One that runs out of steps may have up to 50 meV left. The size correction (after Kumagai and Oba) uses a static permittivity of 15.8 to 16.8 by axis.", "Aligned by the mean electrostatic potential, HSE06's valence-band top lies 0.41 eV below r²SCAN's, and its conduction-band bottom 0.18 eV above r²SCAN's, whose gap is 2.96 eV with the supercell's settings. The 4f electrons of Dy are held in the core, so any band edge, level or trapping that they would bring is left out. Unless it is said below, a deep level stays put while those edges move, so its depth changes by that edge's shift.", "The remaining notes are on the crystal's structure and ground state.", "Dy is calculated as trivalent, with its 4f electrons held in the core, so their moment and levels are left out. Its PAW file is pslibrary's, regenerated with an added f projector that was set by agreement with VASP.", "The gap in r²SCAN is usually too narrow, but the 4f levels that are left out, above all Pr's and Tb's, can really lie inside a wide gap, and make the real one narrower still."], "caution": "Some of these results are doubtful; see the notes after them.", "structure": {"cell": {"a": 8.256, "b": 6.879, "c": 6.849, "beta": 99.44}, "sites": [["Dy", "4e", 0.0763, 0.1434, 0.3218], ["Dy", "4e", 0.3613, 0.5539, 0.2497], ["O", "4e", 0.1166, 0.0871, 0.6498], ["S", "4e", 0.1801, 0.6344, 0.5754], ["S", "4e", 0.4236, 0.2229, 0.4697]], "relaxed_in": "r²SCAN", "starting_structure": "a measured one from the Crystallography Open Database"}, "values": {"host_band_gap_eV": 3.54, "stable_charges": [1, 0], "further_charges_may_be_stable": true, "transition_levels": [{"charges": "+1/0", "above_valence_band_eV": null, "below_conduction_band_eV": null}], "formation_energy_with_fermi_level_at_valence_band_top_eV": {"+1": -2.15, "0": null}, "formation_energy_with_fermi_level_in_mid_gap_eV": -0.38, "growth_for_these_energies": {"favours_the_defect": "most", "chemical_potentials_from_elements_at_0_K_eV": {"F": -5.42, "O": -5.49}, "in_equilibrium_with": ["the phases into which the crystal would decompose, in its place", "solid Dy₂O₂S from the Materials Project", "solid Dy₂S₃ (structure by analogy)", "solid Dy₅S₇ from the Materials Project", "solid DySF (structure by analogy)"]}, "unpaired_electrons": {"+1": 0, "0": 1}}, "ground_state": {"method": "r²SCAN", "program": "our DFT code", "energy_above_hull_meV_per_atom": 9, "magnetic_order_without_4f_moments": "none"}, "notes_on_the_results": {"notes": ["It isn't known whether the defect can turn negative.", "At a charge of +1, it has 4 Dy at 2.34 to 2.41 Å and 1 O at 2.81 Å, where O had 4 Dy at 2.24 to 2.28 Å and 1 O at 2.84 Å. At a charge of 0 the defect has the localised electron. It is shared by two Dy, which close from 3.81 to 3.56 Å and hold 31% and 25% of its orbital.", "These energies put the crystal 9 meV per atom above its competing phases of other formulas, which is within the functional's error, so it is taken as level with them, which narrows the chemical potentials' range or fixes them.", "The following capture's numbers are only for information, and aren't settled, since the energy of one of its two charges isn't. At a charge of 0 the defect can capture a hole from the valence-band top, which frees 3.14 eV. The atoms then move, by 2.9 amu^½ Å in mass-weighted distance, and give 0.52 eV to phonons, so the emission peaks at 2.62 eV. Of that relaxation, 0.18 eV is the correction for the cell's size, mostly for the ions' polarisation beyond it. The motion and its forces are only those within the cell. By the forces that set off that motion, the phonons' mean energy is 30 meV, and so the Huang–Rhys factor is 18. That makes the band 0.29 eV wide at half its height in the cold, and 0.41 eV at 300 K. The two states' parabolas cross 3.3 eV up, which is the classical barrier to capture without light. Any error in HSE06's gap passes into these energies.", "At a charge of −1 the extra electrons spread widely from each of the search's usual starting structures that settled in PBEsol, whose conduction band lies too low. So four distorted starting structures were relaxed again at a k-point where that band lies 0.07 eV higher. None gave a settled structure with those electrons localised in the gap. A DX centre isn't ruled out.", "At a charge of 0 the electron is loosely trapped. In our tests such ones came out up to 1.1 eV deeper than in HSE06, so that charge's energy and levels aren't settled.", "These numbers aren't settled, and are only for information. With the Fermi level at the valence-band top, the formation energy came out at 0.99 eV at a charge of 0. A localised carrier's energy is from an orbital of the distorted cell without it, and moves with its band edge from r²SCAN to HSE06. Counted from the valence-band top, the runs put the level (+1/0) at 3.14 eV.", "F₂ and O₂ are taken as no richer than at 1000 K and 1 bar, and all else is at 0 K. With the Fermi level less than 2.15 eV above the valence-band top its energy is below zero, so it would form until it had pushed the Fermi level back.", "Only the nearest neighbours are listed, so longer bonds may be left out. HSE06 often makes so wide a gap too narrow, by a few tenths of an eV or, in the widest, by over 2 eV, so levels may lie further from one edge or both than is given, and one just inside the true gap may be missed. The edges' error also passes into the formation energies of charged states, and of those with a shallow or localised carrier."], "on_the_method": {"known_error": "Twenty donors' levels were 0.15 eV from measured ones on average, but the seven deeper than 0.1 eV were 0.4 off and the worst 1.4; formation energies were 0.5 eV off for Schottky and Frenkel pairs, nearly all in halides, and a like calculation of neutral oxygen vacancies was 0.8 eV off."}}, "run_times": {"this_property": ["Our DFT code, r²SCAN single point (20 atoms, 30 k-points): 12 s on 4 vCPUs (AMD EPYC).", "Our DFT code, HSE06 single point with band energies (20 atoms, 30 k-points, bands at 1 k-point): 2.5 min on 16 vCPUs (AMD EPYC).", "Our DFT code, r²SCAN single point with band energies (20 atoms, 54 k-points, bands at 4 k-points): 19 s on 4 vCPUs (AMD EPYC).", "Our DFT code, r²SCAN DFPT Γ-point phonons, permittivity and Born charges with their ground state (20 atoms, 30 k-points, 288-point k-mesh for the field's response in a reduced basis): 11 min on 16 vCPUs (AMD EPYC).", "pydefect, finite-size charge corrections, 12 runs: 2 to 3 s each on 4 vCPUs, summing to 29 s.", "Its runs, timed or not, include those on the perfect crystal, and any on an element, but not those behind its hull of competing phases."]}}